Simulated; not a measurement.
{"defect": "a regular Hf atom, as a place where a carrier may trap itself", "place": "1.4 Å into the amorphous HfO₂ from interface 1, amorphous InGa₃Zn₂O₈ under amorphous HfO₂", "stack": "amorphous HfO₂ on amorphous InGa₃Zn₂O₈", "series": ["regular sites of one stack as traps, in a stack of amorphous HfO₂ on amorphous InGa₃Zn₂O₈"], "model": "The clean cell has 260 atoms and is 11.0 × 11.0 Å in the plane. It repeats 14 Å of amorphous InGa₃Zn₂O₈ and 12 Å of amorphous HfO₂, with no vacuum. The periodic stack has 14 Å of amorphous InGa₃Zn₂O₈ and 12 Å of amorphous HfO₂, with two abrupt interfaces and no hydrogen. Both glasses were melted and quenched together, with walls to keep their cations from mixing, on the learned potential NEP89, and then annealed on the learned potential PET-MAD, while a restraint kept the layers from polarising along the normal. This one was chosen from 8 that r²SCAN relaxed, by their energies, gaps, built-in fields and odd coordinations. It was quenched as InGaZnO₄, and Ga then replaced half of the In, evenly in depth and on the sites with fewer neighbours. r²SCAN aged it by keeping whichever of 601 local disturbances lowered it, and relaxed its atoms and its period at a fixed area. The glass rearranged on that replacement, with atoms moving by up to 2.3 Å, so a site may have other neighbours than in the InGaZnO₄ stack. It is one model of many possible local structures.", "method": "Plane-wave PAW DFT in our DFT code, with waves that fade out about a cutoff of 510 eV and end at 561, the one k-point (¼, ¼, ¼) and 0.01 eV of Gaussian smearing. The meta-GGA r²SCAN and the screened hybrid HSE06 each relaxed all the atoms, at a fixed lattice. The learned potential PET-MAD, which knows no charge, relaxed 32 starts near this site and proposed 2 forms. Rough neutral single points, and then the relaxed states' orbitals, suggested which charges could be stable with the Fermi level between about 0.0 and 4.5 eV on HSE06's scale below. No charge past ±4 was tried, nor past ±2 in a cell that differs from the clean one only by an O atom or an added H. r²SCAN relaxed the likeliest forms, and some that were built by rule, with the charge 0 or −1. In each charge that it held, it also relaxed any new form among the lowest two that another learned potential found from those forms and 32 or more distortions. That search had two rounds, whose starts and forms are counted together, repeats included. The second had more and other distortions, and handed up to twice as many forms to r²SCAN. HSE06 relaxed the lowest of them and further starts, with the charge 0 or −1. Each charge's lowest state was then solved again, in every functional, with a free spin and a search for lower electronic states. A charge counts only if it stays at the defect. Its periodic images are removed by this study's own solution of Komsa and Pasquarello's model, with a Gaussian charge and a fitted dipole between layers of calculated permittivity, lined up at the far atoms. As a check, HSE06 relaxed each state again in a cell of twice the area, without that search. A layer's band edges are calculated apart, in the same functional on a k-mesh, and lined up by the potential at its inner atoms. They are the bulk material's, and lack a thin layer's confinement, though a monolayer's are those of the lone sheet. A crystal's have r²SCAN's shift from spin–orbit coupling, which nothing else has, and a glass's lie in the tails of its bands. No energy has vibrations or temperature.", "known_errors": "Against 10 measured levels of dangling bonds at Si and SiC under SiO₂, HSE06 was 0.58 eV off on average (28% of the gap). That failed our check, as it did no better between like cases than predicting no change. On Si its +1/0 levels were on average 0.31 eV too low (28%), and its 0/−1 levels 0.13 eV too high (12%). On SiC those of a C adatom over a second-layer C, which may not be the measured centre, were 2.01 eV too high (62%). Against 46 measured levels of main-group defects in bulk crystals, placed in the middle of such stacks' channels, HSE06 gave a value for 43, and was 0.13 eV off on average (7% of the gap). That missed our marks, but beat predicting no change between like cases. Against 24 measured levels of transition metals placed likewise, HSE06 was 0.18 eV off on average (13% of the gap). That passed our check. Against 9 measured levels in insulators, which are less surely assigned, HSE06 gave a value for 7, and was 0.54 eV off on average (8% of the insulator's calculated gap), mostly too low. That missed our marks, but beat predicting no change between like cases. Against 36 measured valence offsets at insulators, HSE06 was 0.73 eV off on average (36% of their size), mostly too low. That missed our marks, but beat predicting no change between like cases. HSE06's isotropic hyperfine couplings were a median of 22% from 9 measured ones. That missed our marks, but beat predicting no change between like cases. A 4×4 k-mesh moved r²SCAN's formation energies of seven defects by up to 0.03 eV (about 1%) in a stack on Si that is 12 Å wide, and a Si vacancy's by 0.18 eV (about 5%) in one of 11 Å. The search for forms had one round unless the method says two, and it can miss a lower one, above all in a glass. After one round, a harder search put some charge over 0.1 eV lower in r²SCAN in 18 of 70 random defects, by 0.55 eV on average (19% of those formation energies) and up to 1.3. After two, a third round did so in 8 of 50 others, by 0.47 eV on average (23% of those formation energies) and up to 1.0. A state with fewer than two unpaired electrons had our DFT code's light search for lower electronic states, and its standard one lowered none of 180 such states. In 139 defects, VASP's r²SCAN levels on the same structures differed by 0.02 eV on average (0.8% of the first layer's HSE06 gap).", "notes": ["The clean stack has this site as it stands, so the formation energies are only those of charging or reshaping it.", "None of the other charges that were tried gave HSE06 a deep level in that range. This cell can't show a shallow level.", "The defect may have further levels in its own layer's wider gap, since a charge whose orbital lies in the bands of amorphous InGa₃Zn₂O₈ can't be kept on it here.", "In HSE06 the valence band of amorphous HfO₂ reaches into the gap of amorphous InGa₃Zn₂O₈, to 0.55 eV, so a level or a Fermi level under that lies in that band."], "conventions": "Edges, levels and orbitals count from each functional's own valence edge of amorphous InGa₃Zn₂O₈, where that layer comes nearest to the defect. A formation energy has the Fermi level there. Atoms keep their numbers in the clean stack. The near atoms' places count from the defect's centre, with z across the layers. Each is at its periodic image nearest that, so a bond may cross the cell's edge. An IAO charge is an atom's charge in our DFT code's intrinsic atomic orbitals.", "the_site_in_the_clean_stack_in_HSE06": {"atoms": [{"atom": "Hf174", "bonds_angstrom": ["O 1.977", "O 2.006", "O 2.016", "O 2.018", "O 2.129"], "iao_charge": 1.57}]}, "band_edges_eV": {"HSE06": {"amorphous InGa₃Zn₂O₈": {"valence": 0.0, "conduction": 2.86}, "amorphous HfO₂": {"valence": 0.55, "conduction": 6.11}}, "HISS": {"amorphous InGa₃Zn₂O₈": {"valence": 0.0, "conduction": 3.81}, "amorphous HfO₂": {"valence": 0.59, "conduction": 6.94}}, "TASK": {"amorphous InGa₃Zn₂O₈": {"valence": 0.0, "conduction": 2.71}, "amorphous HfO₂": {"valence": 0.41, "conduction": 5.73}}, "r²SCAN": {"amorphous InGa₃Zn₂O₈": {"valence": 0.0, "conduction": 1.71}, "amorphous HfO₂": {"valence": 0.44, "conduction": 4.88}}}, "lowest held charges as the Fermi level rises through the gap of amorphous InGa₃Zn₂O₈": {"HSE06": ["0"], "HISS": ["0"], "TASK": ["0"], "r²SCAN": ["0"]}, "charge_states": [{"charge": "0", "formation_energy_eV": {"HSE06": 0.0, "HISS": 0.0, "r²SCAN": 0.0}, "in_HSE06": {"net_spin_moment_mu_B": 0, "atoms": [{"atom": "Hf174", "bonds_angstrom": {"O117": 1.977, "O130": 2.007, "O201": 2.015, "O210": 2.019, "O257": 2.129}, "iao_charge": 1.57, "iao_charge_in_the_clean_stack": 1.57}], "largest_move_of_a_host_atom_angstrom": {"within 5 Å": 0.0, "beyond": 0.0}, "included_correction_for_periodic_images_eV": 0.0, "near_atoms_angstrom": {"Hf174": [0.0, 0.0, 0.0], "O117": [1.59, 1.04, 0.55], "O130": [-1.43, 1.23, -0.68], "O201": [-0.32, -0.07, 1.99], "O210": [0.0, -1.99, -0.33], "O257": [0.49, 0.09, -2.07], "Ga11": [-1.01, 1.04, -2.52], "O89": [-2.69, -1.57, 0.45], "O137": [2.75, -1.88, 0.28], "Hf164": [1.11, 1.59, 2.76], "Hf173": [-1.13, -3.03, 1.06], "Hf178": [3.4, 0.07, 0.76], "Hf161": [1.69, -3.21, -0.96], "O139": [0.21, -2.81, 2.56], "O88": [2.71, 0.26, 2.67], "Zn51": [1.52, -0.53, -3.48], "Hf143": [-2.55, 2.92, -0.34]}}, "change of HSE06's formation energy in a cell of twice the area, eV": 0.0}], "charges_tried_and_not_held": {"HSE06": {"−1": "an electron lay in the stack's own empty states, wholly or in part"}, "r²SCAN": {"−1": "an electron lay in the stack's own empty states, wholly or in part"}}, "run_times": ["r²SCAN relaxation in our DFT code (260 atoms): 227 s on 16 vCPUs (AMD EPYC).", "search of the defect's forms with the learned potential PET-MAD, 2 runs (260 atoms): 139 to 163 s each on 16 vCPUs (AMD EPYC, Intel Xeon).", "r²SCAN single point with a search for lower states in our DFT code (260 atoms): 201 s on 32 vCPUs (AMD EPYC).", "r²SCAN rough single points on the proposed forms in our DFT code, 2 runs (260 atoms): 96 to 149 s each on 16 vCPUs (AMD EPYC 9755).", "r²SCAN relaxation in our DFT code, 2 runs (260 atoms): 14 to 20 s each on one H100.", "relaxations with a learned potential, and not DFT, 2 runs (260 atoms): 9 to 15 s each on one shared H100.", "r²SCAN single point with a search for lower states in our DFT code (260 atoms): 18 s on one H100.", "HSE06 relaxation in our DFT code (260 atoms): 405 s on 32 vCPUs (AMD EPYC).", "HSE06 single point with a search for lower states in our DFT code (260 atoms): 1,134 s on 32 vCPUs (AMD EPYC).", "HSE06 relaxation in our DFT code, 3 runs (260 to 520 atoms): 20 to 54 s each on one H100.", "HSE06 single point with a search for lower states in our DFT code (260 atoms): 64 s on one H100.", "HISS single point with a search for lower states in our DFT code (260 atoms): 84 s on one H100.", "HISS single point with a search for lower states in our DFT code (260 atoms): 1,857 s on 32 vCPUs (Intel Xeon).", "TASK single point with a search for lower states in our DFT code (260 atoms): 39 s on one H100.", "TASK single point with a search for lower states in our DFT code (260 atoms): 219 s on 32 vCPUs (AMD EPYC).", "HSE06 relaxation in our DFT code (520 atoms): 54 s on one H200."]}